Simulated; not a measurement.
{"formula": "BaMgAu2Al2", "space_group": "P-3m1", "property": "orbital make-up of the electronic states", "method": {"name": "r²SCAN, with Löwdin's projections of the states", "program": "our DFT code", "known_error": "In our tests on 61 crystals, our DFT code and VASP agreed within 0.05 eV on a centre and 1 point on a share nine times in ten, but another choice of orbitals often changes a share by 10 to 60% of itself, and typically moves a centre by 0.1 eV, or by 0.3 for an early metal's d and 0.7 for a metal's p."}, "notes": ["Our DFT code projects the states on free atoms' orbitals, made orthogonal by Löwdin's method, and our own script averages over energy, so counts and shares are approximate.", "A shell's centre is the mean energy of the middle 80% of its filled states, over all its element's atoms, and its marks are the means around their 10% and 90% points. Its count includes its share of the bonds, so a formally empty shell has one too.", "Energies are from the Fermi level, and states are counted down to −12 eV, or −17 for Ba 5p and Al 3p. A shell may have gaps between its marks, so its centre is a mean and needn't be a level. Weight in a distant band can pull a mark far out, and the centre too.", "Densities of states are of both spins, and are converged to about 5%, except beside narrow peaks and in dips. Those at the Fermi level are averaged over about 0.1 eV, so beside a steep edge they take in its tail.", "The rest of the states lies in shells that aren't named, such as most elements' outer s, or in no orbital, as between the atoms. Most metals' empty p shells aren't projected on, so their neighbours' counts and shares take in part of that weight.", "The empty d shell of Ba is projected on for the shares, and not for the counts.", "The d shell of Ba is wide enough to take in part of the neighbours' states, so its weight at the Fermi level can be too high.", "These states are calculated without spin–orbit coupling, which would split Au 5d and Ba 5p."], "structure": {"cell": {"a": 4.496, "c": 7.949}, "sites": [["Ba", "1a", 0, 0, 0], ["Mg", "1b", 0, 0, 0.5], ["Au", "2d", "1/3", "2/3", 0.3235], ["Al", "2d", "1/3", "2/3", 0.6739]], "relaxed_in": "r²SCAN", "starting_structure": "a calculated one from the Alexandria database"}, "values": {"filled_shells": {"Ba 5p": {"electrons_per_atom": 6.0, "centre_eV": -13.89, "lower_mark_eV": -14.1, "upper_mark_eV": -13.7}, "Au 5d": {"electrons_per_atom": 9.7, "centre_eV": -5.31, "lower_mark_eV": -6.3, "upper_mark_eV": -4.3}, "Al 3p": {"electrons_per_atom": 2.8, "centre_eV": -2.81, "lower_mark_eV": -6.9, "upper_mark_eV": -0.4}}, "states_at_the_fermi_level_per_eV_per_atom": 0.35, "mean_states_per_eV_per_atom_in_ranges_from_the_fermi_level": {"−1.5 to 0 eV": 0.41, "−0.3 to 0 eV": 0.42, "0 to 0.3 eV": 0.35, "0 to 1.5 eV": 0.38}, "shares_at_the_fermi_level_percent": {"Al 3p": 50, "Ba 5d": 25, "Au 5d": 6, "the rest": 19}, "states_at_the_fermi_level_per_eV_per_atom_of_its_element": {"Ba 5d": 0.53, "Au 5d": 0.066, "Al 3p": 0.52}}, "ground_state": {"method": "r²SCAN", "program": "our DFT code", "energy_above_hull_meV_per_atom": 0, "magnetic_order": "none"}, "notes_on_the_results": {"notes": ["Within 1.5 eV of the Fermi level the density of states, per eV and atom and averaged over about 0.1 eV, is highest (0.52) at −0.75 eV. Within 1.5 eV of the Fermi level it is lowest (0.29) at the upper end of that range."]}, "run_times": {"this_property": ["Our DFT code, r²SCAN single point with density of states, 2 runs (6 atoms, 405 k-points, 2,601-point k-mesh for the density of states): 11 to 12 s each on 16 vCPUs (AMD EPYC).", "Of these, the runs added for the analysis of the shells (methods run: r²SCAN) used 2.9 vCPU-minutes.", "Of these, the runs added for the analysis of the Fermi level (methods run: r²SCAN) used 3.2 vCPU-minutes.", "A calculation may also rest on runs that weren't added for it."]}}